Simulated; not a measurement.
{"formula": "LaP", "space_group": "Fm-3m", "property": "point defect", "of": {"defect": "S on P's site"}, "method": {"name": "r²SCAN+rVV10 supercell at one k-point, searched from several starting structures in PBEsol, corrected for its size, and set against HSE06's band edges", "program": "VASP 6.6.1, with our DFT code for the band edges and the permittivity, and pydefect 0.10.1 for the correction", "known_error": "Twenty donors' levels were 0.15 eV from measured ones on average, but the seven deeper than 0.1 eV were 0.4 off and the worst 1.4; formation energies were 0.5 eV off for Schottky and Frenkel pairs, nearly all in halides, and a like calculation of neutral oxygen vacancies was 0.8 eV off; those tests had no host whose gap r²SCAN closes."}, "caution": "Some of these results are doubtful; see the notes after them.", "structure": {"cell": {"a": 6.05}, "sites": [["La", "4a", 0, 0, 0], ["P", "4b", 0.5, 0.5, 0.5]], "relaxed_in": "r²SCAN+rVV10", "starting_structure": "a measured one from the Crystallography Open Database"}, "values": {"host_band_gap_eV": 0.13, "stable_charges": [1, 0], "transition_levels": [{"charges": "+1/0", "above_valence_band_eV": 0.12, "below_conduction_band_eV": 0.0, "kind": "shallow donor"}], "formation_energy_with_fermi_level_at_valence_band_top_eV": {"+1": -0.57, "0": -0.45}, "formation_energy_with_fermi_level_in_mid_gap_eV": -0.51, "growth_for_these_energies": {"favours_the_defect": "most", "chemical_potentials_from_elements_at_0_K_eV": {"S": -5.36, "P": -3.53}, "in_equilibrium_with": ["solid La₆P₅S from Alexandria"]}}, "ground_state": {"method": "r²SCAN+rVV10", "program": "our DFT code", "energy_above_hull_meV_per_atom": 0, "magnetic_order": "none"}, "notes_on_the_results": {"notes": ["Its formation energy is below zero at every Fermi level, so either the crystal takes up this defect in bulk, or a competing phase that would limit it isn't listed.", "Charges from +1 to −1 were calculated, in a supercell of 54 atoms whose images lie 12.8 Å apart. There, at one mean-value k-point, away from Γ, VASP relaxed seven defect structures with PBEsol, and then, with r²SCAN+rVV10, the best at each charge that the defect held. A relaxation stops, often at its first step in the second functional, once it is predicted to gain under 4 meV more in the first or 8 meV in the second, and that gain is counted. One that runs out of steps may have up to 50 meV left. The size correction (after Kumagai and Oba) uses a static permittivity of 58. Across a direct gap of only 0.32 eV that permittivity may be too large, and so the correction too small. It may also be unconverged.", "Aligned by the mean electrostatic potential, HSE06's valence-band top lies 0.11 eV below r²SCAN+rVV10's, and its conduction-band bottom 0.03 eV below r²SCAN+rVV10's, whose gap is 0.05 eV with the supercell's settings. Since its bands meet or nearly do, r²SCAN+rVV10's edges needn't be the same states as HSE06's, so whatever rests on them is rough. Unless it is said below, a deep level stays put while those edges move, so its depth changes by that edge's shift.", "The level (+1/0) is shallow: no deeper state of its electron was found by a search that began in PBEsol, and a hydrogen-like model with a calculated band mass of 0.16 free-electron masses binds it by under 0.01 eV.", "At a charge of +1, it has 6 La at 3.05 Å, where P had 6 La at 3.03 Å.", "Much of the conduction-band bottom lies on La, whose 4f levels r²SCAN+rVV10 misplaces, so the defect's levels are less sure than usual. At a charge of −1 the extra electrons spread widely from each of the search's usual starting structures that settled in PBEsol, whose conduction band lies too low. So three distorted starting structures were relaxed again at a k-point where that band lies 0.23 eV higher. None gave a settled structure with those electrons localised in the gap. A DX centre isn't ruled out.", "With so narrow a gap in r²SCAN the bands are far from parabolic, so the band mass is rough, and so is a shallow level's depth. Only the nearest neighbours are listed, so longer bonds may be left out.", "The remaining notes are on the crystal's structure and ground state.", "The ground state's bands, in r²SCAN+rVV10, touch or overlap only slightly, and that functional can close a real gap."]}, "run_times": {"this_property": ["Our DFT code, r²SCAN single point, 2 runs (2 atoms): 4 s (6×6×6 k-mesh) and 7 s (16×16×16 k-mesh) on 4 vCPUs (AMD EPYC).", "Our DFT code, r²SCAN single point with band energies, 4 runs (2 atoms): from 4 s (9×9×9 k-mesh, bands at 3 k-points) to 6 s (9×9×9 k-mesh, bands at 132 k-points) on 4 vCPUs (AMD EPYC), summing to 20 s.", "Our DFT code, HSE06 single point with band energies, 4 runs (2 atoms, 7×7×7 k-mesh): from 13 s (bands at 2 k-points) to 34 s (bands at 6 k-points) on 16 vCPUs (AMD EPYC), summing to 84 s.", "Our DFT code, r²SCAN DFPT Γ-point phonons, permittivity and Born charges with their ground state (2 atoms, 9×9×9 k-mesh, 14×14×14 k-mesh for the density and further k-points of its own for the field's response): 19 s on 4 vCPUs (AMD EPYC).", "pydefect, finite-size charge corrections, 6 runs: 2 to 3 s each on 4 vCPUs (Intel Xeon), summing to 13 s.", "Its runs, timed or not, include those on the perfect crystal, and any on an element, but not those behind its hull of competing phases."]}}